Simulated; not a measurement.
{"formula": "NaNi2Mo2O10H3", "space_group": "C2/m", "property": "electric field gradients and quadrupole couplings", "method": {"name": "r²SCAN+U (U = 2.4 eV on Ni and 2.7 eV on Mo)", "program": "our DFT code", "known_error": "In our tests on 74 crystals, none a known magnet or with a U, 83 quadrupole couplings lay typically 10% from the measured ones, but small ones can be far off, and in four salts with nearly degenerate d orbitals Fe's Mössbauer splittings were mostly 1.6 to 3 times too large."}, "notes": ["The gradients are for atoms at rest. Vzz is the tensor's principal value of largest size. A coupling is the size of eQVzz/h, for the isotope's tabulated quadrupole moment Q (Stone, IAEA, INDC(NDS)-0833, 2021). A site's number counts its element's sites in the structure's order.", "The gradient at Ni is less sure than the known error says. In our repeats of gradients over 0.3 × 10²¹ V/m² that passed our other checks, our DFT code's and VASP's sizes differed by over a quarter at 17 of 48 sites of Ni and 12 of 44 of Ir, against 4% of all others.", "The gradients are those of the magnetic state, whose order, uneven filling of the orbitals or slight distortion can give a site a gradient or an asymmetry that the structure's symmetry forbids. Where it makes a site's atoms differ, the largest is given. An NQR line leaves out the hyperfine field of that order, which would split it.", "Our tests had no ²H. Where water or a CH₃, NH₃ or NH₄ group turns, a measured coupling is an average, and can be far smaller.", "The remaining notes are on the crystal's structure and ground state.", "In our tests on oxides of divalent Mn or Ni, the gap in r²SCAN with a U was mostly too narrow, by up to 1.8 eV.", "r²SCAN+U can choose the wrong magnetic order, or give one to a crystal that really has none."], "caution": "Some of these results are doubtful; see the notes after them.", "structure": {"cell": {"a": 9.269, "b": 6.257, "c": 7.585, "beta": 115.86}, "sites": [["Na", "2a", 0, 0, 0], ["Ni", "4f", 0.25, 0.25, 0.5], ["Mo", "4i", 0.4216, 0, 0.2169], ["O", "4i", 0.1457, 0, 0.5803], ["O", "4i", 0.2638, 0, 0.9844], ["O", "4i", 0.3324, 0, 0.3889], ["O", "8j", 0.0416, 0.271, 0.2437], ["H", "2c", 0, 0, 0.5], ["H", "4i", 0.1801, 0, 0.7219]], "relaxed_in": "r²SCAN+U (U = 2.4 eV on Ni and 2.7 eV on Mo)", "starting_structure": "a calculated one from the Materials Project"}, "values": {"sites": {"Na": {"Vzz_1e21_V_per_m2": 0.91, "asymmetry": 0.54, "Vzz_axis": "at 75° to its shortest bond (to O)", "isotope": "23Na", "quadrupole_coupling_size_MHz": 2.3, "highest_NQR_line_MHz": 1.2}, "Ni": {"Vzz_1e21_V_per_m2": -2.4, "asymmetry": 0.66, "isotope": "61Ni", "quadrupole_coupling_size_MHz": 9.4, "highest_NQR_line_MHz": 5.03}, "Mo": {"Vzz_1e21_V_per_m2": -4.89, "asymmetry": 0.41, "isotope": "95Mo", "quadrupole_coupling_size_MHz": 2.6, "highest_NQR_line_MHz": 0.756}, "O1": {"Vzz_1e21_V_per_m2": 8.41, "asymmetry": 0.43, "isotope": "17O", "quadrupole_coupling_size_MHz": 5.21, "highest_NQR_line_MHz": 1.51}, "O2": {"Vzz_1e21_V_per_m2": 1.54, "asymmetry": 0.69, "isotope": "17O", "quadrupole_coupling_size_MHz": 0.953, "highest_NQR_line_MHz": 0.265}, "O3": {"Vzz_1e21_V_per_m2": -4.62, "asymmetry": 0.51, "isotope": "17O", "quadrupole_coupling_size_MHz": 2.86, "highest_NQR_line_MHz": 0.821}, "O4": {"Vzz_1e21_V_per_m2": 2.88, "asymmetry": 0.27, "isotope": "17O", "quadrupole_coupling_size_MHz": 1.78, "highest_NQR_line_MHz": 0.528}, "H1": {"Vzz_1e21_V_per_m2": -0.2, "asymmetry": 0.89, "isotope": "2H", "quadrupole_coupling_size_MHz": 0.014, "highest_NQR_line_MHz": 0.014}, "H2": {"Vzz_1e21_V_per_m2": 3.54, "asymmetry": 0.02, "isotope": "2H", "quadrupole_coupling_size_MHz": 0.245, "highest_NQR_line_MHz": 0.185}}}, "ground_state": {"method": "r²SCAN+U", "program": "our DFT code", "energy_above_hull_meV_per_atom": 0, "magnetic_order": "antiferromagnetic"}, "notes_on_the_results": {"notes": ["Where the asymmetry is near 1, Vzz's sign and axis say little."]}, "run_times": {"this_property": ["Our DFT code, r²SCAN+U single point with electric field gradients (36 atoms, 96 k-points, spin-polarised): 35 s on 16 vCPUs (AMD EPYC)."]}}